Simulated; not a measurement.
{"material": "amorphous B₀.₆Ti₀.₄O₁.₄₆N₀.₁₆ on InP", "family": "amorphous insulators on silicon, germanium and other cubic channels", "design": {"channel": "InP", "host": "B", "guest": "Ti", "share": 0.4, "nitrogen": 0.1}, "what": "band alignment of amorphous B₀.₆Ti₀.₄O₁.₄₆N₀.₁₆ and InP(001), as the mean of 10 stacks", "method": "A stack is periodic, with two abrupt interfaces on InP(001), and has no native oxide, interlayer, hydrogen or fixed charge. Both of the channel's faces end in In. The insulator has just enough extra anions to take the electrons of the faces' cut bonds. The insulator was melted and quenched between the faces by the learned potential PET-MAD, with every mass set to 25 u, under restraints that keep the channel whole, its back bonds free of anions, the anions apart and the film unpolarised. Then r²SCAN relaxed it for up to about eight steps at one k-point, with the channel's inner planes held, and lined up the two sides by the potentials at their atoms. The insulator's edges are medians over 6 cells of the glass alone, which PET-MAD quenched and r²SCAN relaxed. They are from PBE0 with 1/ε∞ of exact exchange, in one snapshot of PET-MAD's zero-point and 300 K vibrations. The channel's edges are HSE06's at r²SCAN's lattice, with the valence edge raised as spin–orbit coupling raises r²SCAN's. The code is our DFT code, but for the channel's lattice and spin–orbit shift and the glass's ε∞, which are VASP's. The optical permittivity is from r²SCAN in VASP.", "check_against_measurements": {"summary": "This method failed its check, against internal photoemission from one group on 12 channels and photoemission from seven groups on silicon. Between channels, a change in the insulator's conduction edge over the channel's valence edge was 0.68 eV off (root mean square), where 0.5 was allowed and predicting no change gives 0.70. A change of insulator was 0.69 eV off for electrons, against 0.64, and 0.87 for holes, against 0.92. Without silica, both were about twice as far off as predicting no change. Against internal photoemission, the conduction edges of insulators other than silica lay 0.5 eV too low on silicon, on average, and 0.5 eV too high on germanium. Barriers for holes were 0.7 eV too high on average, and Al₂O₃'s and HfO₂'s on silicon 0.9 to 2.3 eV too high. Nine of the alloy channels weren't compared, SiGe among them. The channel's gap, which the barrier for electrons subtracts, is unchecked, as are the density, the permittivity and the bonds.", "properties": {}}, "caveats": ["The potential feels no long-range field, and it sets where the ions near the interface end up, and so the interface's dipole. Melting eight pairs again in r²SCAN moved their mean barriers by up to 0.7 eV, and the standard errors leave that out.", "A stack has a gap if r²SCAN gives it over 0.3 eV at its one k-point. The others are averaged in, and the mean is unsound if they are the majority.", "By our own rule, a cell is partly crystallised if its cations' strongest Bragg peak is over half a perfect crystal's. Glassy ones have 0.15 to 0.4 of it, and some lie between.", "The hybrid's gaps of these glasses can miss those of real films by about 2 eV either way. Silica's is 9.9 eV against a measured 8.9 (Afanas'ev and Stesmans, 2000)."], "percent_of_stacks_with_a_gap": 90.0, "channel_gap_ev": 1.329, "values": {"electron_barrier_ev": 1.937, "hole_barrier_ev": 2.234, "insulator_gap_ev": 5.5, "density_g_cm3": 2.364, "optical_permittivity": 3.207}, "standard_errors_of_sampling": {"electron_barrier_ev": 0.127, "hole_barrier_ev": 0.163, "insulator_gap_ev": 0.176, "density_g_cm3": 0.05, "optical_permittivity": 0.103}, "standard_deviation_between_stacks_ev": 0.351, "with_the_glass_edges_from": {"r2scan": {"electron_barrier_ev": 0.99, "hole_barrier_ev": 0.917}, "hse06": {"electron_barrier_ev": 1.534, "hole_barrier_ev": 1.55}, "dielectric_dependent_pbe0_at_rest": {"electron_barrier_ev": 2.178, "hole_barrier_ev": 2.335}}, "partly_crystallised_but_counted_with_the_rest": {"stacks": "0 of 10", "cells_of_the_glass": "0 of 6"}, "definitions": "The barrier for holes is the channel's valence edge less the insulator's, and that for electrons is the insulator's conduction edge less the channel's. By our own rule, the glass's valence edge passes over one filled level for every 20 anions, which in oxides usually puts it 0.2 to 0.7 eV under the highest, and with nitrogen can put it further. Its conduction edge passes over up to as many empty levels that are spread over fewer than ten atoms.", "run_times": ["r²SCAN and HSE06 on the channel's crystal in our DFT code (8 atoms): 28 s on 16 vCPUs (AMD EPYC).", "melt, quench and vibrations of the glass with PET-MAD, 6 runs (118 atoms): 1,337 to 2,561 s each on 4 vCPUs (AMD EPYC, Intel Xeon).", "r²SCAN relaxation of the glass in our DFT code, 6 runs (118 atoms): 423 to 1,026 s each on 16 vCPUs (AMD EPYC, Intel Xeon).", "levels of the glass in our DFT code, once with HSE06 and twice with dielectric-dependent PBE0, 6 runs (118 atoms): 294 to 524 s each on 16 vCPUs (AMD EPYC, Intel Xeon).", "melt and quench of the insulator on the channel with PET-MAD, 10 runs (270 atoms): 681 to 2,494 s each on 16 vCPUs (AMD EPYC, Intel Xeon).", "r²SCAN relaxation of the stack in our DFT code, 10 runs (270 atoms): 243 to 855 s each on 16 vCPUs (AMD EPYC, Intel Xeon)."]}